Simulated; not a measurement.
{"film": "amorphous In–Ga oxide (In:Ga = 1:5)", "defect": "one H in an oxygen vacancy", "method": "Plane-wave PAW DFT in VASP 6.6.1, with the potentials In_d, Ga_d_GW, Zn, O and H, at 450 eV, in a periodic amorphous cell of about 72 metal atoms, made self-consistent at the one k-point (¼, ¼, ¼). Each run begins with a rough one in PBEsol, which in a charged cell gives a BRMIX warning, as it starts from neutral atoms. Every run is a single point at a structure that r²SCAN relaxed in our DFT code, in a cell that a learned potential had quenched. A defect's structure is a minimum from a search about one site. It needn't be the lowest there, nor its charge the stable one. The cell has one defect for about 100 O, and a uniform background cancels any charge. Its O are matched to the perfect film's by the least movement, which also names any vacant site, and a distance from the defect is from the nearest of that site and its H. r²SCAN and LAK are meta-GGAs, and HSE06 is a screened hybrid. A hyperfine coupling, as ESR or ENDOR sees it, is between the cell's one unpaired electron and a nucleus, with the atoms at rest, scalar relativity and no spin–orbit coupling. It has an isotropic (Fermi contact) part and a dipolar one, and its principal values include both. The core's polarisation is included for O, and left out for the metals. The nuclear g-factors are 5.586 for ¹H, −0.758 for ¹⁷O, 1.231 for ¹¹⁵In, 1.344 for ⁶⁹Ga and 0.350 for ⁶⁷Zn, from PySCF's table. An atom's spin is that within its own sphere, so the atoms' spins add up to less than one, and H's small sphere holds only about 37% of a neutral H atom's. The spread is the share of the atoms over which the spin lies, by the participation ratio of their spins' sizes. The pattern's standard deviation is that in field of all the ESR lines together, resolved splittings included, from the couplings of all the cell's In, Ga and H, taken as those isotopes, over all directions, at a g of 2 and in a much greater field. It isn't one line's width, and where one nucleus gives most of it, ESR may see separate lines. In, Ga and Zn count as bonded to O within 2.65, 2.35 and 2.5 Å, and to H within 2.45, 2.2 and 2.25, and H to O within 1.3.", "film's_making": "The film is modelled by 8 cubic, periodic and stoichiometric cells of 180 atoms, with no surface and no hydrogen of their own. A learned potential cooled each from a melt, at 10 K/ps from 1,900 to 700 K, at no pressure. r²SCAN relaxed the cells to zero pressure, though a cube keeps a shear stress of about 1 GPa, and aged them: it put a vacancy (neutral, and +2) or a proton at each O, or a hydride beside each metal atom, relaxed, undid that and relaxed again, and kept any form that was over 0.04 eV lower with no O–O or metal–metal bond. A wider search can still find lower ones. A sputtered or ALD film isn't made so, and its structure may differ.", "known_errors": "Such a form is almost never the stable one, and many sites have none. Of about 2,100, 99% lay over the mean of the two neighbouring charges in HSE06, and a neutral H atom by 1.7 to 3.2 eV. In eight small radicals in r²SCAN, each element's largest principal values were on average within 3% of those of PySCF with all electrons. In another, whose spin lies in a p orbital of O, r²SCAN's isotropic part there was 50% too large, and HSE06's 4%. At a Zn with spin in its d shell, the core's term that is left out can exceed the isotropic coupling. In six defects' cells in r²SCAN, four k-points moved the largest isotropic coupling by at most 3%, though in three the gap closed, so a larger cell, which wasn't tried, might not hold the electron so. LAK's and HSE06's values are at r²SCAN's structure, and would differ at their own. No second code has repeated a film.", "lab_check": "Against the largest principal values at ten nuclei, of interstitial Zn in ZnSe, H in CaF₂, muonium in MgO and the radicals ZnH, GaO and InO, HSE06's median miss was 5%, with eight within 30%, which passes our bars of 15% and three quarters. r²SCAN's was 5%, and LAK's 6%. But the only Ga and In among them, in GaO and InO, were 46 and 68% too small in HSE06, 30 and 44% in r²SCAN, and 10 and 12% in LAK. We found no measured coupling of a vacancy, or in a film.", "series": "Hyperfine couplings: single H atoms in oxygen vacancies in amorphous In–Ga oxide (In:Ga = 1:5)", "cell": {"name": "cell 5, site 128", "atoms_with_no_defect": "In12 Ga60 O108", "side_Å": 12.96, "film's_density_g/cm³": 5.5}, "charge": "0", "hydrogen_is": "H on metal", "metals_about_the_vacant_site_in_the_perfect_film": "InGa2", "atoms_within_4_Å_of_the_defect_or_described_below,_by_their_numbers_in_this_cell,_xyz_in_Å": "the vacant site: 0.80 1.05 -0.10; H 179: 0.00 0.00 0.00; Ga 26: 2.29 1.61 0.36; In 2: -0.47 1.17 1.29; O 88: 1.93 2.47 -1.28; Ga 66: 0.05 2.55 -1.65; In 0: 0.03 -2.02 1.16; O 120: -1.22 2.38 -0.35; O 150: 1.65 -1.85 -0.17; O 147: -0.75 -1.35 -2.00; O 140: -1.98 -1.45 0.93; O 122: 0.14 -0.42 2.60; Ga 44: 1.04 -1.72 -1.90; O 160: 3.66 0.42 -0.05; O 132: -0.29 1.25 -2.90; Ga 20: -2.13 -2.15 -0.85; O 151: 0.27 3.07 2.29; O 74: 3.03 2.34 1.91; Ga 22: -1.83 0.06 -2.79; Ga 17: 3.25 -1.27 0.51; O 169: 1.99 -0.59 -3.00; O 142: -0.72 -3.46 -0.34; O 161: -3.14 -0.68 -1.58; O 91: -2.03 1.75 2.53; Ga 25: 3.10 2.38 -2.78; O 83: 0.08 4.42 -1.79; O 73: 3.16 -0.82 2.30; Ga 54: 1.02 0.57 -4.06; In 6: 5.49 0.37 -1.13", "electrons": "one more than O²⁻, OH⁻, H⁻ and H₂ need", "spin's_spread": {"r²SCAN": 0.03, "LAK": 0.029, "HSE06": 0.028}, "atom_with_the_most_spin_in_its_sphere": {"r²SCAN": "Ga 26", "LAK": "Ga 26", "HSE06": "Ga 26"}, "nuclei,_which_are_any_H_and_the_atoms_with_the_most_spin_or_contact_density": [{"nucleus": "¹H of atom 179", "neighbours_(and_how_many_O_each_metal_has)": "In at 1.80 Å (4 O), In at 2.33 Å (5 O); nearest O at 2.49 and 2.53 Å", "spin_in_s,_p_and_d": {"r²SCAN": "0.072 0.000 0.000", "LAK": "0.067 0.000 0.000", "HSE06": "0.068 0.000 0.000"}, "isotropic_coupling_MHz": {"r²SCAN": 285, "LAK": 264, "HSE06": 261}, "principal_values_MHz": {"r²SCAN": [282, 283, 289], "LAK": [261, 262, 268], "HSE06": [258, 259, 266]}}, {"nucleus": "⁶⁹Ga of atom 26", "neighbours": "O at 1.87, 1.87 and 1.89 Å; nearest metal In at 2.95 Å", "from_the_defect_Å": 1.66, "in_the_perfect_film": "O at 1.82, 1.83, 1.84 and 1.86 Å; nearest metal Ga at 2.86 Å", "moved_from_there_Å": 0.28, "spin_in_s,_p_and_d": {"r²SCAN": "0.149 0.109 0.008", "LAK": "0.157 0.114 0.006", "HSE06": "0.153 0.109 0.010"}, "isotropic_coupling_MHz": {"r²SCAN": 2956, "LAK": 3124, "HSE06": 2999}, "principal_values_MHz": {"r²SCAN": [2886, 2889, 3093], "LAK": [3047, 3048, 3276], "HSE06": [2927, 2930, 3139]}}, {"nucleus": "¹⁷O of atom 74", "neighbours_(and_how_many_O_each_metal_has)": "Ga at 1.87 Å (3 O), In at 2.13 Å (5 O), Ga at 2.15 Å (5 O), In at 2.23 Å (5 O)", "from_the_defect_Å": 3.27, "in_the_perfect_film": "Ga at 1.83 Å (4 O), In at 2.14 Å (5 O), In at 2.19 Å (5 O), Ga at 2.27 Å (5 O)", "moved_from_there_Å": 0.14, "spin_in_s,_p_and_d": {"r²SCAN": "0.008 0.061 0.000", "LAK": "0.008 0.065 0.000", "HSE06": "0.009 0.059 0.000"}, "isotropic_coupling_MHz": {"r²SCAN": -78, "LAK": -78, "HSE06": -78}, "principal_values_MHz": {"r²SCAN": [-66, -66, -103], "LAK": [-65, -66, -102], "HSE06": [-65, -66, -102]}}, {"nucleus": "¹⁷O of atom 88", "neighbours_(and_how_many_O_each_metal_has)": "Ga at 1.89 Å (3 O), Ga at 1.90 Å (4 O), Ga at 1.92 Å (4 O)", "from_the_defect_Å": 2.17, "in_the_perfect_film": "Ga at 1.86 Å (4 O), Ga at 1.86 Å (4 O), Ga at 2.08 Å (5 O)", "moved_from_there_Å": 0.43, "spin_in_s,_p_and_d": {"r²SCAN": "0.009 0.045 0.000", "LAK": "0.009 0.050 0.000", "HSE06": "0.010 0.044 0.000"}, "isotropic_coupling_MHz": {"r²SCAN": -88, "LAK": -88, "HSE06": -87}, "principal_values_MHz": {"r²SCAN": [-78, -79, -106], "LAK": [-79, -79, -107], "HSE06": [-78, -78, -107]}}, {"nucleus": "¹¹⁵In of atom 2", "neighbours": "O at 2.07, 2.15, 2.17 and 2.28 Å; H at 1.80 Å; nearest metal Ga at 2.95 Å", "from_the_defect_Å": 1.8, "in_the_perfect_film": "O at 2.05, 2.08, 2.11, 2.13, 2.33 and 2.65 Å; nearest metal Ga at 3.08 Å", "moved_from_there_Å": 0.43, "spin_in_s,_p_and_d": {"r²SCAN": "-0.012 0.024 0.019", "LAK": "-0.015 0.024 0.019", "HSE06": "-0.011 0.029 0.019"}, "isotropic_coupling_MHz": {"r²SCAN": -364, "LAK": -384, "HSE06": -349}, "principal_values_MHz": {"r²SCAN": [-292, -397, -404], "LAK": [-310, -418, -423], "HSE06": [-271, -385, -393]}}, {"nucleus": "⁶⁹Ga of atom 25", "neighbours": "O at 1.79, 1.83, 1.85 and 1.90 Å; nearest metal Ga at 2.89 Å", "from_the_defect_Å": 3.77, "in_the_perfect_film": "O at 1.81, 1.83, 1.86 and 1.86 Å; nearest metal Ga at 2.88 Å", "moved_from_there_Å": 0.16, "spin_in_s,_p_and_d": {"r²SCAN": "0.004 0.004 0.001", "LAK": "0.004 0.004 0.001", "HSE06": "0.004 0.004 0.001"}, "isotropic_coupling_MHz": {"r²SCAN": 84.4, "LAK": 74.6, "HSE06": 72.1}, "principal_values_MHz": {"r²SCAN": [80.9, 81.8, 90.4], "LAK": [70.9, 71.8, 81.2], "HSE06": [68.6, 69.5, 78.2]}}, {"nucleus": "¹¹⁵In of atom 6", "neighbours": "O at 2.13, 2.13, 2.13, 2.14, 2.25 and 2.35 Å; nearest metal Ga at 3.15 Å", "from_the_defect_Å": 4.86, "in_the_perfect_film": "O at 2.10, 2.13, 2.14, 2.15, 2.21 and 2.36 Å; nearest metal Ga at 3.14 Å", "moved_from_there_Å": 0.07, "spin_in_s,_p_and_d": {"r²SCAN": "0.004 0.002 0.001", "LAK": "0.003 0.002 0.001", "HSE06": "0.003 0.002 0.001"}, "isotropic_coupling_MHz": {"r²SCAN": 112, "LAK": 90, "HSE06": 95}, "principal_values_MHz": {"r²SCAN": [110, 110, 118], "LAK": [87, 88, 96], "HSE06": [92, 92, 101]}}], "ESR_pattern's_standard_deviation_mT": {"whole": {"r²SCAN": 124.9, "LAK": 131.6, "HSE06": 125.9}, "without_the_nucleus_that_adds_most": {"r²SCAN": 40.7, "LAK": 41.5, "HSE06": 38.5}}, "run_times": ["r²SCAN single point with spin, and hyperfine couplings, in VASP (180 atoms): 2,114 s on 16 vCPUs (AMD EPYC).", "LAK single point with spin, and hyperfine couplings, in VASP (180 atoms): 1,531 s on 16 vCPUs (Intel Xeon).", "HSE06 single point with spin, and hyperfine couplings, in VASP (180 atoms): 4,350 s on 32 vCPUs (Intel Xeon)."]}